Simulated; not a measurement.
{"material": "amorphous Hf₀.₉La₀.₁O₁.₆₇N₀.₁₉ on GaN", "family": "amorphous insulators on GaN and silicon carbide", "design": {"channel": "GaN", "host": "Hf", "guest": "La", "share": 0.1, "nitrogen": 0.1}, "what": "one periodic stack of amorphous Hf₀.₉La₀.₁O₁.₆₇N₀.₁₉ and GaN(0001), with two interfaces", "formula": "Ga120Hf33La4H18N128O69", "method": "Quenched from the melt with the learned potential PET-MAD, and partly relaxed in r²SCAN with the channel's inner planes held. The barriers use this stack's line-up, HSE06 edges for the channel, and dielectric-dependent PBE0 edges for the vibrating glass. The channel is two mirrored halves, whose backs are capped with hydrogen and face each other across a gap.", "check_against_measurements": {"summary": "Barriers for holes were compared with 18 photoemission values from three groups, mostly of simple oxides on GaN. A change of insulator within one group's values was 0.63 eV off, against 1.03 eV for predicting no change, but among the metal oxides alone it was hardly better than predicting no change. Barriers for electrons failed the same check (1.6 eV off, no better than no change), and oxynitrides, the interface's own dipole and the other properties are unchecked.", "properties": {"barrier for holes": {"bar": "missed, with an error in a change of 0.63 eV, where 0.5 was allowed and predicting no change gives 1.03", "least_change_taken_as_resolved": "0.65 eV"}}, "failed": {"barrier for electrons": "an error in a change of 1.63 eV, against a bar of 0.50 and 1.60 for predicting no change"}}, "known_limit": "Against 12 measured cases on GaN and SiC, ten of this method's conduction edges were within about 0.8 eV, as often high as low. MgO's was about 3 eV too low, and that of an oxide of Al and Ti 1.5 eV too high. So a change in the barrier for electrons between insulators was no better than predicting none.", "caveats": ["By our own rule, a cell is partly crystallised if its cations' strongest Bragg peak is over half a perfect crystal's. Glassy ones have 0.15 to 0.4 of it, and some lie between.", "The hybrid's gaps of these glasses can miss those of real films by about 2 eV either way. Silica's is 9.9 eV against a measured 8.9 (Afanas'ev and Stesmans, 2000), and MgO's barriers on GaN are 2.3 eV for holes and 0.1 for electrons, against a measured 1.2 and 2.8 (Supardan and colleagues, 2019)."], "against_photoemission": "This very pair wasn't compared. In the check's HfO₂ on GaN, the barrier for holes is 0.31 eV above the median of 2 series of measurements (whose values span 1.3 eV). Nitrogen moves the valence edge, and this design may miss by another amount.", "quench_ps": 13.8, "partly_crystallised": false, "strongest_bragg_peak_of_the_cations": 0.253, "barriers_ev": {"electrons": 1.371, "holes": 0.578}, "r2scan_gap_at_one_k_point_ev": 2.191, "largest_force_left_ev_angstrom": 0.086, "structure_from_learned_potential": {"lattice_angstrom": [[9.567, 5.524, 0.0], [-9.567, 5.524, 0.0], [0.0, 0.0, 44.847]], "sites_fractional": [["Ga", 0.9947, 0.5007, 0.6285], ["Ga", 0.1573, 0.8364, 0.6252], ["Ga", 0.9945, 0.004, 0.626], ["Ga", 0.169, 0.338, 0.6262], ["Ga", 0.3278, 0.6707, 0.6264], ["Ga", 0.3276, 0.1685, 0.6255], ["Ga", 0.4965, 0.5008, 0.6238], ["Ga", 0.663, 0.8335, 0.6226], ["Ga", 0.4964, 0.999, 0.6238], ["Ga", 0.6618, 0.3317, 0.6267], ["Ga", 0.8252, 0.6667, 0.6243], ["Ga", 0.8261, 0.165, 0.6238], ["N", 0.1589, 0.6687, 0.6117], ["N", 0.3283, 0.0016, 0.6121], ["N", 0.1644, 0.1697, 0.6113], ["N", 0.3308, 0.5051, 0.6114], ["N", 0.495, 0.8333, 0.6104], ["N", 0.4957, 0.3321, 0.6117], ["N", 0.6602, 0.6661, 0.6095], ["N", 0.83, 0.001, 0.6101], ["N", 0.6613, 0.168, 0.6104], ["N", 0.8281, 0.4982, 0.6119], ["N", 0.992, 0.8356, 0.6112], ["N", 0.9984, 0.3347, 0.613], ["Ga", 0.1652, 0.6664, 0.5683], ["Ga", 0.3324, 0.0, 0.5678], ["Ga", 0.1664, 0.1672, 0.5678], ["Ga", 0.3328, 0.501, 0.5678], ["Ga", 0.4987, 0.8327, 0.5672], ["Ga", 0.4999, 0.3328, 0.5678], ["Ga", 0.6661, 0.6664, 0.5667], ["Ga", 0.8336, 0.0002, 0.5671], ["Ga", 0.6661, 0.1673, 0.5673], ["Ga", 0.8332, 0.4994, 0.5683], ["Ga", 0.999, 0.8337, 0.5677], ["Ga", 0.0005, 0.3344, 0.5685], ["N", 0.0, 0.5, 0.5535], ["N", 0.1667, 0.8333, 0.5535], ["N", 0.0, 0.0, 0.5535], ["N", 0.1667, 0.3333, 0.5535], ["N", 0.3333, 0.6667, 0.5535], ["N", 0.3333, 0.1667, 0.5535], ["N", 0.5, 0.5, 0.5535], ["N", 0.6667, 0.8333, 0.5535], ["N", 0.5, 0.0, 0.5535], ["N", 0.6667, 0.3333, 0.5535], ["N", 0.8333, 0.6667, 0.5535], ["N", 0.8333, 0.1667, 0.5535], ["Ga", 0.0, 0.5, 0.5098], ["Ga", 0.1667, 0.8333, 0.5098], ["Ga", 0.0, 0.0, 0.5098], ["Ga", 0.1667, 0.3333, 0.5098], ["Ga", 0.3333, 0.6667, 0.5098], ["Ga", 0.3333, 0.1667, 0.5098], ["Ga", 0.5, 0.5, 0.5098], ["Ga", 0.6667, 0.8333, 0.5098], ["Ga", 0.5, 0.0, 0.5098], ["Ga", 0.6667, 0.3333, 0.5098], ["Ga", 0.8333, 0.6667, 0.5098], ["Ga", 0.8333, 0.1667, 0.5098], ["N", 0.1667, 0.6667, 0.4955], ["N", 0.3333, 1.0, 0.4955], ["N", 0.1667, 0.1667, 0.4955], ["N", 0.3333, 0.5, 0.4955], ["N", 0.5, 0.8333, 0.4955], ["N", 0.5, 0.3333, 0.4955], ["N", 0.6667, 0.6667, 0.4955], ["N", 0.8333, 1.0, 0.4955], ["N", 0.6667, 0.1667, 0.4955], ["N", 0.8333, 0.5, 0.4955], ["N", 0.0, 0.8333, 0.4955], ["N", 1.0, 0.3333, 0.4955], ["Ga", 0.1667, 0.6667, 0.4519], ["Ga", 0.3333, 1.0, 0.4519], ["Ga", 0.1667, 0.1667, 0.4519], ["Ga", 0.3333, 0.5, 0.4519], ["Ga", 0.5, 0.8333, 0.4519], ["Ga", 0.5, 0.3333, 0.4519], ["Ga", 0.6667, 0.6667, 0.4519], ["Ga", 0.8333, 1.0, 0.4519], ["Ga", 0.6667, 0.1667, 0.4519], ["Ga", 0.8333, 0.5, 0.4519], ["Ga", 0.0, 0.8333, 0.4519], ["Ga", 1.0, 0.3333, 0.4519], ["N", 0.0, 0.5, 0.4376], ["N", 0.1667, 0.8333, 0.4376], ["N", 0.0, 0.0, 0.4376], ["N", 0.1667, 0.3333, 0.4376], ["N", 0.3333, 0.6667, 0.4376], ["N", 0.3333, 0.1667, 0.4376], ["N", 0.5, 0.5, 0.4376], ["N", 0.6667, 0.8333, 0.4376], ["N", 0.5, 0.0, 0.4376], ["N", 0.6667, 0.3333, 0.4376], ["N", 0.8333, 0.6667, 0.4376], ["N", 0.8333, 0.1667, 0.4376], ["Ga", 0.0, 0.5, 0.394], ["Ga", 0.1667, 0.8333, 0.394], ["Ga", 0.0, 0.0, 0.394], ["Ga", 0.1667, 0.3333, 0.394], ["Ga", 0.3333, 0.6667, 0.394], ["Ga", 0.3333, 0.1667, 0.394], ["Ga", 0.5, 0.5, 0.394], ["Ga", 0.6667, 0.8333, 0.394], ["Ga", 0.5, 0.0, 0.394], ["Ga", 0.6667, 0.3333, 0.394], ["Ga", 0.8333, 0.6667, 0.394], ["Ga", 0.8333, 0.1667, 0.394], ["N", 0.1667, 0.6667, 0.3797], ["N", 0.3333, 1.0, 0.3797], ["N", 0.1667, 0.1667, 0.3797], ["N", 0.3333, 0.5, 0.3797], ["N", 0.5, 0.8333, 0.3797], ["N", 0.5, 0.3333, 0.3797], ["N", 0.6667, 0.6667, 0.3797], ["N", 0.8333, 1.0, 0.3797], ["N", 0.6667, 0.1667, 0.3797], ["N", 0.8333, 0.5, 0.3797], ["N", 0.0, 0.8333, 0.3797], ["N", 1.0, 0.3333, 0.3797], ["H", 0.3333, 1.0, 0.357], ["H", 0.1667, 0.1667, 0.357], ["H", 0.3333, 0.5, 0.357], ["H", 0.5, 0.8333, 0.357], ["H", 0.6667, 0.6667, 0.357], ["H", 0.6667, 0.1667, 0.357], ["H", 0.8333, 0.5, 0.357], ["H", 0.0, 0.8333, 0.357], ["H", 1.0, 0.3333, 0.357], ["Ga", 0.0015, 0.4963, 0.9996], ["Ga", 0.175, 0.8311, 0.9961], ["Ga", 0.0004, 0.9987, 0.9992], ["Ga", 0.1726, 0.3356, 0.0034], ["Ga", 0.3389, 0.6666, 0.0015], ["Ga", 0.3343, 0.1652, 0.0001], ["Ga", 0.5081, 0.5003, 0.0009], ["Ga", 0.6725, 0.83, 0.9998], ["Ga", 0.5045, 0.0046, 0.0013], ["Ga", 0.6724, 0.3329, 0.9989], ["Ga", 0.8407, 0.6677, 0.9997], ["Ga", 0.8325, 0.1586, 0.0026], ["N", 0.169, 0.6632, 0.0134], ["N", 0.333, 0.998, 0.014], ["N", 0.1697, 0.1658, 0.0149], ["N", 0.3424, 0.503, 0.0155], ["N", 0.5062, 0.8358, 0.0135], ["N", 0.5042, 0.3315, 0.0133], ["N", 0.6726, 0.6652, 0.0147], ["N", 0.8341, 0.9946, 0.0159], ["N", 0.6698, 0.1683, 0.0154], ["N", 0.8363, 0.4987, 0.0139], ["N", 0.0093, 0.8344, 0.0126], ["N", 0.0011, 0.3301, 0.0144], ["Ga", 0.1665, 0.6668, 0.0574], ["Ga", 0.3321, 0.9991, 0.0575], ["Ga", 0.1668, 0.1656, 0.0581], ["Ga", 0.3351, 0.5009, 0.0587], ["Ga", 0.5016, 0.8341, 0.0577], ["Ga", 0.5007, 0.3329, 0.0575], ["Ga", 0.668, 0.6669, 0.0581], ["Ga", 0.8336, 0.9989, 0.0585], ["Ga", 0.6668, 0.1673, 0.0584], ["Ga", 0.8334, 0.4997, 0.0576], ["Ga", 0.002, 0.8338, 0.0568], ["Ga", 0.9999, 0.3333, 0.0582], ["N", 0.0, 0.5, 0.0722], ["N", 0.1667, 0.8333, 0.0722], ["N", 0.0, 0.0, 0.0722], ["N", 0.1667, 0.3333, 0.0722], ["N", 0.3333, 0.6667, 0.0722], ["N", 0.3333, 0.1667, 0.0722], ["N", 0.5, 0.5, 0.0722], ["N", 0.6667, 0.8333, 0.0722], ["N", 0.5, 0.0, 0.0722], ["N", 0.6667, 0.3333, 0.0722], ["N", 0.8333, 0.6667, 0.0722], ["N", 0.8333, 0.1667, 0.0722], ["Ga", 0.0, 0.5, 0.1158], ["Ga", 0.1667, 0.8333, 0.1158], ["Ga", 0.0, 0.0, 0.1158], ["Ga", 0.1667, 0.3333, 0.1158], ["Ga", 0.3333, 0.6667, 0.1158], ["Ga", 0.3333, 0.1667, 0.1158], ["Ga", 0.5, 0.5, 0.1158], ["Ga", 0.6667, 0.8333, 0.1158], ["Ga", 0.5, 0.0, 0.1158], ["Ga", 0.6667, 0.3333, 0.1158], ["Ga", 0.8333, 0.6667, 0.1158], ["Ga", 0.8333, 0.1667, 0.1158], ["N", 0.1667, 0.6667, 0.1301], ["N", 0.3333, 1.0, 0.1301], ["N", 0.1667, 0.1667, 0.1301], ["N", 0.3333, 0.5, 0.1301], ["N", 0.5, 0.8333, 0.1301], ["N", 0.5, 0.3333, 0.1301], ["N", 0.6667, 0.6667, 0.1301], ["N", 0.8333, 1.0, 0.1301], ["N", 0.6667, 0.1667, 0.1301], ["N", 0.8333, 0.5, 0.1301], ["N", 0.0, 0.8333, 0.1301], ["N", 1.0, 0.3333, 0.1301], ["Ga", 0.1667, 0.6667, 0.1737], ["Ga", 0.3333, 1.0, 0.1737], ["Ga", 0.1667, 0.1667, 0.1737], ["Ga", 0.3333, 0.5, 0.1737], ["Ga", 0.5, 0.8333, 0.1737], ["Ga", 0.5, 0.3333, 0.1737], ["Ga", 0.6667, 0.6667, 0.1737], ["Ga", 0.8333, 1.0, 0.1737], ["Ga", 0.6667, 0.1667, 0.1737], ["Ga", 0.8333, 0.5, 0.1737], ["Ga", 0.0, 0.8333, 0.1737], ["Ga", 1.0, 0.3333, 0.1737], ["N", 0.0, 0.5, 0.188], ["N", 0.1667, 0.8333, 0.188], ["N", 0.0, 0.0, 0.188], ["N", 0.1667, 0.3333, 0.188], ["N", 0.3333, 0.6667, 0.188], ["N", 0.3333, 0.1667, 0.188], ["N", 0.5, 0.5, 0.188], ["N", 0.6667, 0.8333, 0.188], ["N", 0.5, 0.0, 0.188], ["N", 0.6667, 0.3333, 0.188], ["N", 0.8333, 0.6667, 0.188], ["N", 0.8333, 0.1667, 0.188], ["Ga", 0.0, 0.5, 0.2316], ["Ga", 0.1667, 0.8333, 0.2316], ["Ga", 0.0, 0.0, 0.2316], ["Ga", 0.1667, 0.3333, 0.2316], ["Ga", 0.3333, 0.6667, 0.2316], ["Ga", 0.3333, 0.1667, 0.2316], ["Ga", 0.5, 0.5, 0.2316], ["Ga", 0.6667, 0.8333, 0.2316], ["Ga", 0.5, 0.0, 0.2316], ["Ga", 0.6667, 0.3333, 0.2316], ["Ga", 0.8333, 0.6667, 0.2316], ["Ga", 0.8333, 0.1667, 0.2316], ["N", 0.1667, 0.6667, 0.2459], ["N", 0.3333, 1.0, 0.2459], ["N", 0.1667, 0.1667, 0.2459], ["N", 0.3333, 0.5, 0.2459], ["N", 0.5, 0.8333, 0.2459], ["N", 0.5, 0.3333, 0.2459], ["N", 0.6667, 0.6667, 0.2459], ["N", 0.8333, 1.0, 0.2459], ["N", 0.6667, 0.1667, 0.2459], ["N", 0.8333, 0.5, 0.2459], ["N", 0.0, 0.8333, 0.2459], ["N", 1.0, 0.3333, 0.2459], ["H", 0.3333, 1.0, 0.2687], ["H", 0.1667, 0.1667, 0.2687], ["H", 0.3333, 0.5, 0.2687], ["H", 0.5, 0.8333, 0.2687], ["H", 0.6667, 0.6667, 0.2687], ["H", 0.6667, 0.1667, 0.2687], ["H", 0.8333, 0.5, 0.2687], ["H", 0.0, 0.8333, 0.2687], ["H", 1.0, 0.3333, 0.2687], ["O", 0.608, 0.4198, 0.7756], ["O", 0.6702, 0.1893, 0.9073], ["Hf", 0.706, 0.7931, 0.8188], ["O", 0.525, 0.5168, 0.958], ["O", 0.2654, 0.7323, 0.8369], ["Hf", 0.3004, 0.2419, 0.8743], ["O", 0.3324, 0.1766, 0.9577], ["Hf", 0.4474, 0.8359, 0.8117], ["O", 0.5819, 0.3251, 0.8295], ["O", 0.5649, 0.8214, 0.8563], ["O", 0.3884, 0.4237, 0.85], ["O", 0.3213, 0.4449, 0.7782], ["O", 0.408, 0.5337, 0.7176], ["O", 0.801, 0.1418, 0.6645], ["Hf", 0.3697, 0.9068, 0.7464], ["O", 0.2009, 0.8049, 0.9554], ["O", 0.6591, 0.8306, 0.6637], ["O", 0.4909, 0.4927, 0.6654], ["O", 0.8143, 0.0663, 0.7205], ["O", 0.2639, 0.3548, 0.9071], ["Hf", 0.7752, 0.5069, 0.804], ["O", 0.794, 0.131, 0.9619], ["Hf", 0.393, 0.8393, 0.9336], ["O", 0.8774, 0.1243, 0.7756], ["N", 0.3058, 0.7243, 0.8955], ["O", 0.0961, 0.4069, 0.7406], ["Hf", 0.8189, 0.9947, 0.9333], ["N", 0.4653, 0.8004, 0.7664], ["Hf", 0.2815, 0.8805, 0.8702], ["Hf", 0.9836, 0.2659, 0.8719], ["O", 0.7782, 0.1941, 0.8519], ["Hf", 0.7035, 0.6621, 0.9307], ["O", 0.9079, 0.5193, 0.8369], ["O", 0.2109, 0.3624, 0.963], ["O", 0.6503, 0.3218, 0.6689], ["Hf", 0.8628, 0.7389, 0.7458], ["O", 0.6662, 0.9614, 0.8063], ["La", 0.9862, 0.2708, 0.6961], ["O", 0.3443, 0.9442, 0.7896], ["O", 0.775, 0.5676, 0.9043], ["O", 0.4744, 0.2807, 0.8984], ["Hf", 0.6372, 0.0114, 0.8774], ["Hf", 0.3655, 0.5126, 0.9366], ["O", 0.6128, 0.8156, 0.7184], ["O", 0.6732, 0.3124, 0.9569], ["O", 0.6688, 0.5936, 0.8226], ["Hf", 0.6587, 0.9837, 0.6903], ["O", 0.84, 0.3778, 0.7821], ["Hf", 0.1565, 0.1815, 0.9393], ["Hf", 0.6391, 0.2826, 0.7499], ["O", 0.1541, 0.5784, 0.7851], ["N", 0.99, 0.0303, 0.9589], ["Hf", 0.1564, 0.6934, 0.6873], ["La", 0.0138, 0.657, 0.9222], ["Hf", 0.7969, 0.1944, 0.8053], ["Hf", 0.3447, 0.3519, 0.6949], ["O", 0.6965, 0.8171, 0.9589], ["La", 0.1226, 0.2279, 0.771], ["O", 0.0819, 0.8242, 0.8785], ["Hf", 0.0099, 0.5331, 0.7506], ["Hf", 0.6984, 0.9352, 0.7572], ["Hf", 0.4751, 0.1364, 0.6922], ["O", 0.5054, 0.6148, 0.903], ["Hf", 0.8493, 0.3008, 0.9356], ["N", 0.7152, 0.6016, 0.719], ["O", 0.8856, 0.8779, 0.8386], ["O", 0.1966, 0.3478, 0.6678], ["O", 0.3112, 0.6918, 0.6662], ["O", 0.8498, 0.8429, 0.9096], ["O", 0.3252, 0.1721, 0.6692], ["O", 0.8168, 0.381, 0.7256], ["O", 0.3953, 0.996, 0.9056], ["O", 0.9796, 0.4741, 0.9582], ["Hf", 0.1256, 0.0064, 0.6957], ["N", 0.5607, 0.0689, 0.7263], ["O", 0.1399, 0.8507, 0.6673], ["O", 0.0092, 0.031, 0.6663], ["O", 0.978, 0.6511, 0.7186], ["O", 0.1798, 0.2013, 0.719], ["O", 0.9281, 0.4078, 0.8962], ["O", 0.4845, 0.0175, 0.9607], ["O", 0.461, 0.6499, 0.8184], ["O", 0.8448, 0.6622, 0.9587], ["O", 0.293, 0.9898, 0.7144], ["O", 0.8329, 0.0377, 0.8835], ["La", 0.708, 0.3806, 0.8746], ["O", 0.0014, 0.9201, 0.7295], ["Hf", 0.4947, 0.1729, 0.9331], ["Hf", 0.9877, 0.9512, 0.8761], ["N", 0.7617, 0.8083, 0.7747], ["O", 0.088, 0.1656, 0.8598], ["O", 0.9242, 0.6425, 0.7764], ["O", 0.6032, 0.1606, 0.7876], ["O", 0.6012, 0.9207, 0.9177], ["Hf", 0.3231, 0.5976, 0.751], ["Hf", 0.0907, 0.5305, 0.827], ["Hf", 0.3886, 0.6216, 0.8671], ["O", 0.5086, 0.007, 0.6653], ["O", 0.1639, 0.0783, 0.9034], ["O", 0.4806, 0.9983, 0.8443], ["O", 0.331, 0.2282, 0.7991], ["N", 0.2286, 0.7, 0.7309], ["N", 0.9878, 0.5109, 0.6708], ["Hf", 0.4302, 0.1305, 0.8152], ["O", 0.2979, 0.0741, 0.8513], ["O", 0.4972, 0.2913, 0.7204], ["O", 0.9999, 0.3179, 0.8211], ["Hf", 0.8063, 0.5089, 0.6903], ["Hf", 0.6116, 0.6616, 0.6925], ["Hf", 0.4595, 0.4421, 0.8076], ["O", 0.3622, 0.6696, 0.9594], ["O", 0.7835, 0.6478, 0.6643], ["O", 0.1702, 0.4725, 0.8612], ["O", 0.9797, 0.2196, 0.9192]]}, "structure_after_r2scan": {"lattice_angstrom": [[9.567, 5.524, 0.0], [-9.567, 5.524, 0.0], [0.0, 0.0, 44.847]], "sites_fractional": [["Ga", 0.9974, 0.5017, 0.6286], ["Ga", 0.1593, 0.8365, 0.6252], ["Ga", 0.9964, 0.0036, 0.626], ["Ga", 0.1717, 0.3377, 0.6264], ["Ga", 0.3299, 0.6713, 0.6265], ["Ga", 0.33, 0.1683, 0.6256], ["Ga", 0.4988, 0.5012, 0.624], ["Ga", 0.6648, 0.8336, 0.6229], ["Ga", 0.4991, 0.9994, 0.624], ["Ga", 0.664, 0.3321, 0.6269], ["Ga", 0.8271, 0.6669, 0.6245], ["Ga", 0.8283, 0.1651, 0.624], ["N", 0.1612, 0.6693, 0.6116], ["N", 0.3308, 0.0017, 0.6121], ["N", 0.1664, 0.1694, 0.6113], ["N", 0.333, 0.5054, 0.6115], ["N", 0.497, 0.8336, 0.6105], ["N", 0.4978, 0.3325, 0.6117], ["N", 0.6621, 0.6664, 0.6097], ["N", 0.8317, 0.001, 0.6102], ["N", 0.6638, 0.1686, 0.6105], ["N", 0.83, 0.4986, 0.6119], ["N", 0.9938, 0.8355, 0.6112], ["N", 0.0009, 0.3348, 0.6131], ["Ga", 0.1654, 0.6666, 0.5683], ["Ga", 0.3328, 0.0002, 0.568], ["Ga", 0.1667, 0.1672, 0.5679], ["Ga", 0.3331, 0.501, 0.568], ["Ga", 0.499, 0.8328, 0.5674], ["Ga", 0.5002, 0.333, 0.568], ["Ga", 0.6663, 0.6665, 0.5669], ["Ga", 0.8337, 0.0002, 0.5673], ["Ga", 0.6664, 0.1675, 0.5675], ["Ga", 0.8333, 0.4994, 0.5684], ["Ga", 0.999, 0.8337, 0.5678], ["Ga", 0.0008, 0.3345, 0.5687], ["N", 0.0, 0.5, 0.5535], ["N", 0.1667, 0.8333, 0.5535], ["N", 0.0, 0.0, 0.5535], ["N", 0.1667, 0.3333, 0.5535], ["N", 0.3333, 0.6667, 0.5535], ["N", 0.3333, 0.1667, 0.5535], ["N", 0.5, 0.5, 0.5535], ["N", 0.6667, 0.8333, 0.5535], ["N", 0.5, 0.0, 0.5535], ["N", 0.6667, 0.3333, 0.5535], ["N", 0.8333, 0.6667, 0.5535], ["N", 0.8333, 0.1667, 0.5535], ["Ga", 0.0, 0.5, 0.5098], ["Ga", 0.1667, 0.8333, 0.5098], ["Ga", 0.0, 0.0, 0.5098], ["Ga", 0.1667, 0.3333, 0.5098], ["Ga", 0.3333, 0.6667, 0.5098], ["Ga", 0.3333, 0.1667, 0.5098], ["Ga", 0.5, 0.5, 0.5098], ["Ga", 0.6667, 0.8333, 0.5098], ["Ga", 0.5, 0.0, 0.5098], ["Ga", 0.6667, 0.3333, 0.5098], ["Ga", 0.8333, 0.6667, 0.5098], ["Ga", 0.8333, 0.1667, 0.5098], ["N", 0.1667, 0.6667, 0.4955], ["N", 0.3333, 1.0, 0.4955], ["N", 0.1667, 0.1667, 0.4955], ["N", 0.3333, 0.5, 0.4955], ["N", 0.5, 0.8333, 0.4955], ["N", 0.5, 0.3333, 0.4955], ["N", 0.6667, 0.6667, 0.4955], ["N", 0.8333, 1.0, 0.4955], ["N", 0.6667, 0.1667, 0.4955], ["N", 0.8333, 0.5, 0.4955], ["N", 0.0, 0.8333, 0.4955], ["N", 1.0, 0.3333, 0.4955], ["Ga", 0.1667, 0.6667, 0.4519], ["Ga", 0.3333, 1.0, 0.4519], ["Ga", 0.1667, 0.1667, 0.4519], ["Ga", 0.3333, 0.5, 0.4519], ["Ga", 0.5, 0.8333, 0.4519], ["Ga", 0.5, 0.3333, 0.4519], ["Ga", 0.6667, 0.6667, 0.4519], ["Ga", 0.8333, 1.0, 0.4519], ["Ga", 0.6667, 0.1667, 0.4519], ["Ga", 0.8333, 0.5, 0.4519], ["Ga", 0.0, 0.8333, 0.4519], ["Ga", 1.0, 0.3333, 0.4519], ["N", 0.0, 0.5, 0.4376], ["N", 0.1667, 0.8333, 0.4376], ["N", 0.0, 0.0, 0.4376], ["N", 0.1667, 0.3333, 0.4376], ["N", 0.3333, 0.6667, 0.4376], ["N", 0.3333, 0.1667, 0.4376], ["N", 0.5, 0.5, 0.4376], ["N", 0.6667, 0.8333, 0.4376], ["N", 0.5, 0.0, 0.4376], ["N", 0.6667, 0.3333, 0.4376], ["N", 0.8333, 0.6667, 0.4376], ["N", 0.8333, 0.1667, 0.4376], ["Ga", 0.0, 0.5, 0.394], ["Ga", 0.1667, 0.8333, 0.394], ["Ga", 0.0, 0.0, 0.394], ["Ga", 0.1667, 0.3333, 0.394], ["Ga", 0.3333, 0.6667, 0.394], ["Ga", 0.3333, 0.1667, 0.394], ["Ga", 0.5, 0.5, 0.394], ["Ga", 0.6667, 0.8333, 0.394], ["Ga", 0.5, 0.0, 0.394], ["Ga", 0.6667, 0.3333, 0.394], ["Ga", 0.8333, 0.6667, 0.394], ["Ga", 0.8333, 0.1667, 0.394], ["N", 0.1667, 0.6667, 0.3797], ["N", 0.3333, 1.0, 0.3797], ["N", 0.1667, 0.1667, 0.3797], ["N", 0.3333, 0.5, 0.3797], ["N", 0.5, 0.8333, 0.3797], ["N", 0.5, 0.3333, 0.3797], ["N", 0.6667, 0.6667, 0.3797], ["N", 0.8333, 1.0, 0.3797], ["N", 0.6667, 0.1667, 0.3797], ["N", 0.8333, 0.5, 0.3797], ["N", 0.0, 0.8333, 0.3797], ["N", 1.0, 0.3333, 0.3797], ["H", 0.3333, 1.0, 0.357], ["H", 0.1667, 0.1667, 0.357], ["H", 0.3333, 0.5, 0.357], ["H", 0.5, 0.8333, 0.357], ["H", 0.6667, 0.6667, 0.357], ["H", 0.6667, 0.1667, 0.357], ["H", 0.8333, 0.5, 0.357], ["H", 0.0, 0.8333, 0.357], ["H", 1.0, 0.3333, 0.357], ["Ga", 0.0001, 0.4963, 0.9997], ["Ga", 0.1737, 0.8305, 0.9965], ["Ga", 0.9996, 0.9986, 0.9989], ["Ga", 0.1716, 0.3355, 0.0034], ["Ga", 0.3376, 0.6663, 0.0016], ["Ga", 0.334, 0.165, 0.0002], ["Ga", 0.5063, 0.5001, 0.0006], ["Ga", 0.6715, 0.8297, 0.9997], ["Ga", 0.5037, 0.0043, 0.0015], ["Ga", 0.6714, 0.3327, 0.9988], ["Ga", 0.8386, 0.667, 0.9998], ["Ga", 0.8312, 0.1583, 0.0026], ["N", 0.168, 0.6627, 0.0137], ["N", 0.3323, 0.9978, 0.0142], ["N", 0.1693, 0.1659, 0.0149], ["N", 0.3415, 0.5029, 0.0156], ["N", 0.5053, 0.8354, 0.0137], ["N", 0.5036, 0.3319, 0.0134], ["N", 0.671, 0.6647, 0.0147], ["N", 0.8331, 0.9944, 0.0157], ["N", 0.669, 0.1684, 0.0155], ["N", 0.8351, 0.4985, 0.0141], ["N", 0.0077, 0.8335, 0.0127], ["N", 0.0002, 0.3299, 0.0144], ["Ga", 0.1663, 0.6667, 0.0574], ["Ga", 0.332, 0.9991, 0.0576], ["Ga", 0.1667, 0.1656, 0.058], ["Ga", 0.3351, 0.5009, 0.0586], ["Ga", 0.5016, 0.8342, 0.0577], ["Ga", 0.5007, 0.333, 0.0575], ["Ga", 0.6676, 0.6667, 0.0579], ["Ga", 0.8334, 0.9988, 0.0584], ["Ga", 0.6667, 0.1674, 0.0584], ["Ga", 0.8331, 0.4997, 0.0575], ["Ga", 0.0018, 0.8337, 0.0567], ["Ga", 0.9997, 0.3332, 0.0581], ["N", 0.0, 0.5, 0.0722], ["N", 0.1667, 0.8333, 0.0722], ["N", 0.0, 0.0, 0.0722], ["N", 0.1667, 0.3333, 0.0722], ["N", 0.3333, 0.6667, 0.0722], ["N", 0.3333, 0.1667, 0.0722], ["N", 0.5, 0.5, 0.0722], ["N", 0.6667, 0.8333, 0.0722], ["N", 0.5, 0.0, 0.0722], ["N", 0.6667, 0.3333, 0.0722], ["N", 0.8333, 0.6667, 0.0722], ["N", 0.8333, 0.1667, 0.0722], ["Ga", 0.0, 0.5, 0.1158], ["Ga", 0.1667, 0.8333, 0.1158], ["Ga", 0.0, 0.0, 0.1158], ["Ga", 0.1667, 0.3333, 0.1158], ["Ga", 0.3333, 0.6667, 0.1158], ["Ga", 0.3333, 0.1667, 0.1158], ["Ga", 0.5, 0.5, 0.1158], ["Ga", 0.6667, 0.8333, 0.1158], ["Ga", 0.5, 0.0, 0.1158], ["Ga", 0.6667, 0.3333, 0.1158], ["Ga", 0.8333, 0.6667, 0.1158], ["Ga", 0.8333, 0.1667, 0.1158], ["N", 0.1667, 0.6667, 0.1301], ["N", 0.3333, 1.0, 0.1301], ["N", 0.1667, 0.1667, 0.1301], ["N", 0.3333, 0.5, 0.1301], ["N", 0.5, 0.8333, 0.1301], ["N", 0.5, 0.3333, 0.1301], ["N", 0.6667, 0.6667, 0.1301], ["N", 0.8333, 1.0, 0.1301], ["N", 0.6667, 0.1667, 0.1301], ["N", 0.8333, 0.5, 0.1301], ["N", 0.0, 0.8333, 0.1301], ["N", 1.0, 0.3333, 0.1301], ["Ga", 0.1667, 0.6667, 0.1737], ["Ga", 0.3333, 1.0, 0.1737], ["Ga", 0.1667, 0.1667, 0.1737], ["Ga", 0.3333, 0.5, 0.1737], ["Ga", 0.5, 0.8333, 0.1737], ["Ga", 0.5, 0.3333, 0.1737], ["Ga", 0.6667, 0.6667, 0.1737], ["Ga", 0.8333, 1.0, 0.1737], ["Ga", 0.6667, 0.1667, 0.1737], ["Ga", 0.8333, 0.5, 0.1737], ["Ga", 0.0, 0.8333, 0.1737], ["Ga", 1.0, 0.3333, 0.1737], ["N", 0.0, 0.5, 0.188], ["N", 0.1667, 0.8333, 0.188], ["N", 0.0, 0.0, 0.188], ["N", 0.1667, 0.3333, 0.188], ["N", 0.3333, 0.6667, 0.188], ["N", 0.3333, 0.1667, 0.188], ["N", 0.5, 0.5, 0.188], ["N", 0.6667, 0.8333, 0.188], ["N", 0.5, 0.0, 0.188], ["N", 0.6667, 0.3333, 0.188], ["N", 0.8333, 0.6667, 0.188], ["N", 0.8333, 0.1667, 0.188], ["Ga", 0.0, 0.5, 0.2316], ["Ga", 0.1667, 0.8333, 0.2316], ["Ga", 0.0, 0.0, 0.2316], ["Ga", 0.1667, 0.3333, 0.2316], ["Ga", 0.3333, 0.6667, 0.2316], ["Ga", 0.3333, 0.1667, 0.2316], ["Ga", 0.5, 0.5, 0.2316], ["Ga", 0.6667, 0.8333, 0.2316], ["Ga", 0.5, 0.0, 0.2316], ["Ga", 0.6667, 0.3333, 0.2316], ["Ga", 0.8333, 0.6667, 0.2316], ["Ga", 0.8333, 0.1667, 0.2316], ["N", 0.1667, 0.6667, 0.2459], ["N", 0.3333, 1.0, 0.2459], ["N", 0.1667, 0.1667, 0.2459], ["N", 0.3333, 0.5, 0.2459], ["N", 0.5, 0.8333, 0.2459], ["N", 0.5, 0.3333, 0.2459], ["N", 0.6667, 0.6667, 0.2459], ["N", 0.8333, 1.0, 0.2459], ["N", 0.6667, 0.1667, 0.2459], ["N", 0.8333, 0.5, 0.2459], ["N", 0.0, 0.8333, 0.2459], ["N", 1.0, 0.3333, 0.2459], ["H", 0.3333, 1.0, 0.2687], ["H", 0.1667, 0.1667, 0.2687], ["H", 0.3333, 0.5, 0.2687], ["H", 0.5, 0.8333, 0.2687], ["H", 0.6667, 0.6667, 0.2687], ["H", 0.6667, 0.1667, 0.2687], ["H", 0.8333, 0.5, 0.2687], ["H", 0.0, 0.8333, 0.2687], ["H", 1.0, 0.3333, 0.2687], ["O", 0.6099, 0.4165, 0.776], ["O", 0.6685, 0.1871, 0.9075], ["Hf", 0.7072, 0.7887, 0.8193], ["O", 0.5194, 0.5153, 0.958], ["O", 0.2698, 0.7279, 0.8378], ["Hf", 0.2989, 0.2389, 0.8742], ["O", 0.3321, 0.1753, 0.958], ["Hf", 0.4501, 0.8334, 0.8116], ["O", 0.5775, 0.3205, 0.8298], ["O", 0.5677, 0.8185, 0.8568], ["O", 0.387, 0.4202, 0.8499], ["O", 0.3255, 0.4423, 0.7781], ["O", 0.4142, 0.5346, 0.7174], ["O", 0.8068, 0.142, 0.6646], ["Hf", 0.3736, 0.9049, 0.7467], ["O", 0.1981, 0.8043, 0.9559], ["O", 0.6605, 0.8299, 0.6638], ["O", 0.4964, 0.4927, 0.6655], ["O", 0.8214, 0.0698, 0.721], ["O", 0.2636, 0.3509, 0.9073], ["Hf", 0.7795, 0.5075, 0.8037], ["O", 0.794, 0.1302, 0.962], ["Hf", 0.3918, 0.8379, 0.934], ["O", 0.8833, 0.1233, 0.7769], ["N", 0.3071, 0.7219, 0.8962], ["O", 0.1022, 0.4087, 0.7404], ["Hf", 0.8171, 0.9925, 0.9333], ["N", 0.469, 0.7993, 0.7663], ["Hf", 0.2808, 0.876, 0.8706], ["Hf", 0.9843, 0.2655, 0.8722], ["O", 0.7767, 0.19, 0.8522], ["Hf", 0.6974, 0.6586, 0.9302], ["O", 0.9081, 0.5172, 0.837], ["O", 0.2099, 0.3612, 0.9631], ["O", 0.6544, 0.3218, 0.669], ["Hf", 0.8682, 0.739, 0.7461], ["O", 0.6677, 0.9574, 0.8064], ["La", 0.9922, 0.2739, 0.6961], ["O", 0.3452, 0.9408, 0.7898], ["O", 0.7703, 0.5642, 0.9044], ["O", 0.4727, 0.2765, 0.8983], ["Hf", 0.637, 0.0079, 0.8775], ["Hf", 0.3608, 0.5117, 0.9363], ["O", 0.623, 0.8175, 0.7189], ["O", 0.6716, 0.3112, 0.9572], ["O", 0.6702, 0.5898, 0.8228], ["Hf", 0.6658, 0.9852, 0.6908], ["O", 0.8404, 0.3745, 0.7822], ["Hf", 0.1569, 0.1792, 0.9395], ["Hf", 0.6434, 0.2806, 0.7501], ["O", 0.1572, 0.5758, 0.7858], ["N", 0.989, 0.0267, 0.9587], ["Hf", 0.1604, 0.6966, 0.6878], ["La", 0.0073, 0.6584, 0.9229], ["Hf", 0.7987, 0.1922, 0.8057], ["Hf", 0.3518, 0.352, 0.6949], ["O", 0.6938, 0.8158, 0.9589], ["La", 0.1283, 0.2224, 0.7705], ["O", 0.0815, 0.8208, 0.8792], ["Hf", 0.0159, 0.534, 0.7508], ["Hf", 0.7049, 0.9349, 0.7578], ["Hf", 0.4793, 0.1347, 0.6923], ["O", 0.5044, 0.6118, 0.9032], ["Hf", 0.8485, 0.2996, 0.9357], ["N", 0.7194, 0.5998, 0.7196], ["O", 0.8863, 0.8717, 0.8392], ["O", 0.2018, 0.3462, 0.6677], ["O", 0.3122, 0.6927, 0.6662], ["O", 0.8476, 0.8391, 0.9098], ["O", 0.3296, 0.1711, 0.6691], ["O", 0.8215, 0.3816, 0.726], ["O", 0.3899, 0.9921, 0.9062], ["O", 0.9763, 0.4725, 0.9586], ["Hf", 0.1297, 0.0071, 0.6958], ["N", 0.5654, 0.0685, 0.7263], ["O", 0.1423, 0.8512, 0.6669], ["O", 0.0109, 0.0273, 0.6664], ["O", 0.9832, 0.6518, 0.7187], ["O", 0.1855, 0.201, 0.7187], ["O", 0.927, 0.4066, 0.8966], ["O", 0.4842, 0.017, 0.9611], ["O", 0.4644, 0.6486, 0.8183], ["O", 0.8384, 0.6593, 0.9589], ["O", 0.2952, 0.9847, 0.714], ["O", 0.8325, 0.0352, 0.8842], ["La", 0.7067, 0.3777, 0.8744], ["O", 0.0046, 0.9206, 0.7294], ["Hf", 0.4937, 0.1706, 0.933], ["Hf", 0.9869, 0.9483, 0.8766], ["N", 0.7648, 0.8055, 0.7753], ["O", 0.0862, 0.1627, 0.8601], ["O", 0.9292, 0.6423, 0.7766], ["O", 0.6045, 0.1578, 0.788], ["O", 0.5999, 0.9204, 0.9181], ["Hf", 0.3277, 0.5954, 0.7509], ["Hf", 0.0914, 0.5287, 0.8274], ["Hf", 0.3884, 0.6197, 0.8668], ["O", 0.5148, 0.0078, 0.6653], ["O", 0.1615, 0.0755, 0.9037], ["O", 0.4802, 0.9948, 0.8449], ["O", 0.3308, 0.2229, 0.799], ["N", 0.2315, 0.6987, 0.7316], ["N", 0.9929, 0.5127, 0.671], ["Hf", 0.4293, 0.1258, 0.8157], ["O", 0.2954, 0.0697, 0.8516], ["O", 0.501, 0.2898, 0.7203], ["O", 0.999, 0.3175, 0.8222], ["Hf", 0.8105, 0.5091, 0.6907], ["Hf", 0.6173, 0.6619, 0.693], ["Hf", 0.4623, 0.4379, 0.8078], ["O", 0.3607, 0.6688, 0.9599], ["O", 0.7872, 0.6469, 0.6644], ["O", 0.1704, 0.47, 0.8617], ["O", 0.9785, 0.2183, 0.9196]]}, "definitions": "The barrier for holes is the channel's valence edge less the insulator's, and that for electrons is the insulator's conduction edge less the channel's. By our own rule, the glass's valence edge passes over one filled level for every 20 anions, which in oxides usually puts it 0.2 to 0.7 eV under the highest, and with nitrogen can put it further. Its conduction edge passes over up to as many empty levels that are spread over fewer than ten atoms.", "run_times": ["r²SCAN and HSE06 on the channel's crystal (4 atoms): 11 s on 16 vCPUs (Intel Xeon).", "melt, quench and vibrations of the glass with PET-MAD, 6 runs (100 atoms): 1,601 to 2,308 s each on 4 vCPUs (AMD EPYC).", "r²SCAN relaxation of the glass in the DFT code, 6 runs (100 atoms): 247 to 992 s each on 16 vCPUs (Intel Xeon).", "levels of the glass in the DFT code, once with HSE06 and twice with dielectric-dependent PBE0, 6 runs (100 atoms): 444 to 2,434 s each on 16 vCPUs (AMD EPYC, Intel Xeon).", "melt and quench of the insulator on the channel with PET-MAD, 10 runs (282 atoms): 756 to 1,665 s each on 16 vCPUs (AMD EPYC, Intel Xeon).", "r²SCAN relaxation of the stack in the DFT code, 10 runs (372 atoms): 411 to 921 s each on 16 vCPUs (AMD EPYC, Intel Xeon)."]}